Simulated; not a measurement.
{"formula": "Mg3[BPO4(OH)3]2·6H2O", "space_group": "P-1", "property": "Seebeck coefficient against doping and temperature", "of": {"carriers": "holes"}, "method": {"name": "Boltzmann equation at a constant relaxation time, on HSE06's bands with spin–orbit coupling, as our own script fitted them to its levels and r²SCAN's", "program": "The DFT code and BoltzTraP2 26.3.1", "known_error": "In our only tests with gaps over 1 eV in r²SCAN, on three oxides and TiCoSb, whose gaps reach 2.2 eV, it fell short of all 14 measured coefficients, typically by a third. Our checks add no k-points between the lines that a note describes, so a value can occasionally be off by several times what they show, above all where many bands cross near an edge, as in a supercell."}, "notes": ["Each mass is that of one parabolic band with as many holes and the same conductivity or Seebeck coefficient.", "The values without an axis are for grains of all orientations side by side. In so low a symmetry the axes are the conductivity's principal ones, which are found anew at each doping and temperature.", "While one sign of carrier conducts, the coefficient depends on how the relaxation time changes with energy, and not on its length. The second set of values has scattering in proportion to the density of states, which in doped crystals missed measurements by more, nearly always falling short, and sometimes had the wrong sign.", "Doping only moves the Fermi level in the static crystal's bands, which is crude at 10²¹ per cm³. Phonon drag and polarons are left out, and whether the crystal can be so doped or so heated isn't calculated.", "The remaining notes are on the crystal's structure and ground state.", "The gap in r²SCAN+rVV10 is typically 20 to 30% too narrow, by our tests."], "caution": "Some of these results are doubtful; see the notes after them.", "values": {"net_doping_per_cm3": [1e+18, 1e+19, 1e+20, 1e+21], "seebeck_coefficient_microvolt_per_K": {"300 K": [747, 548, 351, 159], "600 K": [801, 603, 404, 205], "900 K": [835, 636, 438, 240]}, "seebeck_coefficient_with_scattering_by_density_of_states_microvolt_per_K": {"300 K": [702, 504, 306, 114], "600 K": [779, 581, 383, 187], "900 K": [824, 625, 427, 231]}, "seebeck_coefficient_by_axis_microvolt_per_K": {"best conducting": {"300 K": [741, 543, 346, 160], "600 K": [805, 607, 408, 209], "900 K": [835, 637, 438, 239]}, "second": {"300 K": [732, 533, 335, 166], "600 K": [804, 606, 407, 205], "900 K": [823, 625, 426, 224]}, "third": {"300 K": [776, 578, 380, 148], "600 K": [792, 593, 395, 198], "900 K": [847, 649, 451, 257]}}, "conductivity_over_relaxation_time_1e18_per_ohm_m_s": {"300 K": [0.0019, 0.019, 0.18, 1.5], "600 K": [0.001, 0.01, 0.1, 0.9], "900 K": [0.00072, 0.0072, 0.071, 0.67]}, "conductivity_over_relaxation_time_by_axis_1e18_per_ohm_m_s": {"best conducting": {"300 K": [0.0026, 0.026, 0.25, 2.1], "600 K": [0.0014, 0.014, 0.14, 1.3], "900 K": [0.001, 0.01, 0.1, 0.94]}, "second": {"300 K": [0.0017, 0.017, 0.16, 1.3], "600 K": [0.00087, 0.0087, 0.086, 0.8], "900 K": [0.00061, 0.006, 0.06, 0.56]}, "third": {"300 K": [0.0014, 0.014, 0.14, 1.2], "600 K": [0.00076, 0.0076, 0.075, 0.65], "900 K": [0.00055, 0.0055, 0.054, 0.5]}}, "fermi_level_below_the_valence_band_top_eV": {"300 K": [-0.18, -0.12, -0.06, 0.01], "600 K": [-0.41, -0.29, -0.17, -0.04], "900 K": [-0.65, -0.47, -0.29, -0.11]}, "conductivity_mass_in_electron_masses": {"300 K": [15, 15, 15, 18], "600 K": [28, 28, 28, 31], "900 K": [39, 39, 39, 42]}, "seebeck_mass_in_electron_masses": {"300 K": [7.1, 7.1, 7.1, 6.6], "600 K": [5.4, 5.4, 5.4, 5.0], "900 K": [4.7, 4.7, 4.7, 4.5]}, "highest_power_factor_over_relaxation_time_1e10_W_per_m_K2_s": {"300 K": 4.0, "600 K": 3.8, "900 K": 3.8}, "doping_at_that_power_factor_per_cm3": {"300 K": 7e+20, "600 K": 1e+21, "900 K": 1e+21}, "seebeck_coefficient_at_that_power_factor_microvolt_per_K": {"300 K": 187, "600 K": 205, "900 K": 240}, "gap_of_these_bands_eV": 7.19}, "structure": {"cell": {"a": 6.25, "b": 6.286, "c": 9.689, "alpha": 83.33, "beta": 83.95, "gamma": 73.34}, "sites": [["Mg", "1a", 0, 0, 0], ["Mg", "2i", 0.3196, 0.3357, 0.3336], ["H", "2i", 0.1368, 0.3416, 0.8465], ["H", "2i", 0.1468, 0.1548, 0.5682], ["H", "2i", 0.158, 0.3869, 0.5998], ["H", "2i", 0.2962, 0.6878, 0.1228], ["H", "2i", 0.3156, 0.6751, 0.4642], ["H", "2i", 0.3464, 0.1352, 0.8546], ["H", "2i", 0.3224, 0.3378, 0.0502], ["H", "2i", 0.4435, 0.6669, 0.8967], ["H", "2i", 0.5161, 0.9065, 0.3655], ["B", "2i", 0.236, 0.8739, 0.2873], ["P", "2i", 0.1367, 0.7551, 0.7218], ["O", "2i", 0.0114, 0.0132, 0.3391], ["O", "2i", 0.0131, 0.5788, 0.7115], ["O", "2i", 0.1716, 0.7678, 0.8741], ["O", "2i", 0.2146, 0.216, 0.9099], ["O", "2i", 0.2298, 0.8441, 0.1405], ["O", "2i", 0.2382, 0.26, 0.5448], ["O", "2i", 0.2806, 0.6612, 0.3692], ["O", "2i", 0.3551, 0.7116, 0.631], ["O", "2i", 0.4025, -0.0058, 0.3035], ["O", "2i", 0.3914, 0.3947, 0.1187]], "relaxed_in": "r²SCAN+rVV10", "starting_structure": "a measured one from the Crystallography Open Database"}, "ground_state": {"method": "r²SCAN+rVV10", "program": "dft", "energy_above_hull_meV_per_atom": 0, "magnetic_order": "none"}, "notes_on_the_results": {"notes": ["The holes are so heavy that they may hop rather than move in bands, which the calculation assumes.", "The bands are r²SCAN's, corrected by a fit to HSE06's own levels at 37 k-points. Near the edges the fit misses a point that is left out of it by about 2 meV, on average.", "The bands have a gap of 7.19 eV, against a gap of 5.97 eV in r²SCAN with spin–orbit coupling.", "Within 0.3 eV of their top, the valence bands have maxima at the zone-boundary point k = (0.5, 0.5, 0.5) (one valley), at the zone-boundary point k = (0.5, 0.5, 0.5) (one valley, 0.06 eV lower), at the zone-boundary point k = (0.5, 0.5, 0) (one valley, 0.21 eV lower) and at the zone-boundary point k = (0.5, 0.5, 0.5) (one valley, 0.22 eV lower). Here k is in the reciprocal axes of the conventional cell. Valleys with a barrier of under 15 meV between them count as one. Where two bands cross, the interpolation can make the crossing look like a valley.", "The sums count the calculated bands' states within 1.2 eV of the band edges, with BoltzTraP2's limit on the Fermi function's argument (fd._FD_XMAX) set to 60. For the second set, our script finds the mean squared velocity at each energy in bins of 0.005 meV, on up to eight randomly shifted k-meshes.", "BoltzTraP2 interpolated the bands from 590 k-points that symmetry leaves distinct, and misses further points near the edges by about 1 meV. The crystal's lattice planes lie up to 9.6 Å apart, so each k-point near a band edge was put on a line of 12 across the zone, at right angles to those planes. As a check, the sums were repeated with lines of half as many, and with a Fourier series that is smoother from one line to the next, each time with other random shifts. That changes the given tables of Seebeck coefficients and conductivities by 1% or less, with a coefficient's size taken as at least 86 μV/K and at most 500.", "The highest power factor is sought among the dopings of 10¹⁷ to 10²¹ per cm³ that give the coefficient the carriers' own sign, and leave the Fermi level within 0.5 eV of the gap. At 600 and 900 K it is still rising at one of those limits."]}, "run_times": {"this_property": ["r²SCAN single point, 2 runs (45 atoms): 8 s (32 k-points) and 20 s (108 k-points) on 16 vCPUs (AMD EPYC).", "r²SCAN single point with band energies, 3 runs (45 atoms, 32 k-points): from 10 s (bands at 15 k-points) to 25 s (bands at 134 k-points) on 16 vCPUs (AMD EPYC), summing to 48 s.", "r²SCAN+SOC single point with band energies, 5 runs (45 atoms, 32 k-points): from 32 s (bands at 7 k-points) to 1.7 min (bands at 55 k-points) on 16 vCPUs (Intel Xeon), summing to 5.9 min.", "Gaussian-process model of a hybrid's correction to the bands, 3 runs: 2 to 3 s each on 4 vCPUs (Intel Xeon), summing to 7 s.", "HSE06+SOC single point with band energies, 3 runs (45 atoms, 12 k-points, light settings): from 2.0 min (bands at 9 k-points) to 2.9 min (bands at 12 k-points) on 32 vCPUs (Intel Xeon), summing to 7.1 min.", "r²SCAN+SOC single point with band energies, 5 runs (45 atoms, 32 k-points): from 62 s (bands at 88 k-points) to 3.4 min (bands at 87 k-points) on 16 vCPUs (Intel Xeon), summing to 12 min.", "BoltzTraP2, band interpolation and Boltzmann transport, 3 runs (45 atoms, 14 bands): from 18 s (590 irreducible k-points) to 19 s (371 irreducible k-points) on 4 vCPUs (AMD EPYC), summing to 55 s.", "BoltzTraP2, band interpolation and search for valleys (45 atoms, 14 bands, 158 irreducible k-points): 5 s on 4 vCPUs (AMD EPYC).", "Together these used 9.0 vCPU-hours."]}}